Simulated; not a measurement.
{"formula": "SrSc2Te4", "space_group": "Cmcm", "property": "Bader charges", "method": {"name": "r²SCAN+rVV10, with Bader's analysis of the density", "program": "our DFT code", "known_error": "In our tests on over 100 crystals, our DFT code's and VASP's mean charges of an element differed by 0.01 e in the median, and by about 0.3 e at most, in perchlorates, where our DFT code's match a calculation with all the electrons."}, "notes": ["A Bader charge is not an oxidation state: in a salt it's usually smaller, and in an alloy it also counts how the atoms share the space.", "Our own script averages the atoms' charges, and gives any maximum of the density on a bond between two like atoms of a non-metal or metalloid to those atoms.", "The values leave out spin–orbit coupling.", "The remaining notes are on the crystal's structure and ground state.", "With spin–orbit coupling a gap in r²SCAN+rVV10 is usually too narrow, so it needn't be nearer the real one than the gap without."], "caution": "The crystal's structure or ground state is in some doubt; see the notes after the results.", "values": {"mean_charges_e": {"Sr": 1.48, "Sc": 1.7, "Te": -1.22}, "mean_basin_volumes_Å3": {"Sr": 20.2, "Sc": 11.9, "Te": 42.7}}, "structure": {"cell": {"a": 4.253, "b": 13.859, "c": 14.584}, "sites": [["Sr", "4c", 0, 0.1129, 0.25], ["Sc", "8f", 0, 0.366, 0.067], ["Te", "4a", 0, 0, 0], ["Te", "4c", 0, 0.4365, 0.25], ["Te", "8f", 0, 0.2699, 0.6117]], "relaxed_in": "r²SCAN+rVV10", "starting_structure": "a calculated one from the Alexandria database"}, "ground_state": {"method": "r²SCAN+rVV10", "program": "our DFT code", "energy_above_hull_meV_per_atom": 33, "magnetic_order": "none"}, "notes_on_the_results": {"notes": ["The remaining notes are on the crystal's structure and ground state.", "The crystal lies 33 meV per atom above another structure of this formula, one from the Materials Project in space group Pnma.", "In r²SCAN+rVV10, a gap as narrow as this crystal's is often half the real one, or less."]}, "run_times": {"this_property": ["Our DFT code, r²SCAN+rVV10 single point with Bader charges (14 atoms, 96 k-points): 44 s on 4 vCPUs (AMD EPYC)."]}}